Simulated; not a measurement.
{"formula": "TeSe3O", "space_group": "P1", "property": "Seebeck coefficient against doping and temperature", "of": {"carriers": "electrons"}, "method": {"name": "Boltzmann equation at a constant relaxation time, on HSE06's bands with spin–orbit coupling, as our own script fitted them to its levels and r²SCAN's", "program": "The DFT code and BoltzTraP2 26.3.1", "known_error": "In our only tests with gaps over 1 eV in r²SCAN, on three oxides and TiCoSb, whose gaps reach 2.2 eV, it fell short of all 14 measured coefficients, typically by a third. Our checks add no k-points between the lines that a note describes, so a value can occasionally be off by several times what they show, above all where many bands cross near an edge, as in a supercell."}, "notes": ["Each mass is that of one parabolic band with as many electrons and the same conductivity or Seebeck coefficient.", "The values without an axis are for grains of all orientations side by side. In so low a symmetry the axes are the conductivity's principal ones, which are found anew at each doping and temperature.", "While one sign of carrier conducts, the coefficient depends on how the relaxation time changes with energy, and not on its length. The second set of values has scattering in proportion to the density of states, which in doped crystals missed measurements by more, nearly always falling short, and sometimes had the wrong sign.", "The highest power factor is sought among the dopings of 10¹⁷ to 10²¹ per cm³ that give the coefficient the carriers' own sign, and leave the Fermi level within 0.5 eV of the gap.", "Doping only moves the Fermi level in the static crystal's bands, which is crude at 10²¹ per cm³. Phonon drag and polarons are left out, and whether the crystal can be so doped or so heated isn't calculated.", "The remaining notes are on the crystal's structure and ground state.", "The gap in r²SCAN+rVV10 is typically 20 to 30% too narrow, by our tests."], "caution": "The crystal's structure or ground state is in some doubt; see the notes after the results.", "values": {"net_doping_per_cm3": [1e+18, 1e+19, 1e+20, 1e+21], "seebeck_coefficient_microvolt_per_K": {"300 K": [-629, -432, -243, -88], "600 K": [-715, -517, -320, -129], "900 K": [-745, -547, -349, -149]}, "seebeck_coefficient_with_scattering_by_density_of_states_microvolt_per_K": {"300 K": [-560, -363, -179, -64], "600 K": [-667, -470, -276, -106], "900 K": [-718, -520, -323, -137]}, "seebeck_coefficient_by_axis_microvolt_per_K": {"best conducting": {"300 K": [-638, -441, -252, -94], "600 K": [-722, -524, -327, -133], "900 K": [-749, -550, -352, -150]}, "second": {"300 K": [-600, -402, -213, -68], "600 K": [-688, -490, -294, -112], "900 K": [-726, -528, -330, -138]}, "third": {"300 K": [-648, -450, -258, -82], "600 K": [-723, -525, -327, -133], "900 K": [-754, -556, -357, -156]}}, "conductivity_over_relaxation_time_1e18_per_ohm_m_s": {"300 K": [0.019, 0.18, 1.8, 16], "600 K": [0.016, 0.16, 1.5, 14], "900 K": [0.013, 0.13, 1.3, 12]}, "conductivity_over_relaxation_time_by_axis_1e18_per_ohm_m_s": {"best conducting": {"300 K": [0.034, 0.34, 3.4, 32], "600 K": [0.031, 0.31, 3.1, 29], "900 K": [0.027, 0.27, 2.7, 25]}, "second": {"300 K": [0.015, 0.14, 1.3, 8.4], "600 K": [0.0096, 0.096, 0.92, 7.1], "900 K": [0.0073, 0.073, 0.72, 5.9]}, "third": {"300 K": [0.0066, 0.066, 0.66, 6.2], "600 K": [0.0061, 0.061, 0.61, 5.5], "900 K": [0.0054, 0.054, 0.54, 4.9]}}, "undoped_seebeck_coefficient_microvolt_per_K": {"900 K": -286}, "undoped_seebeck_coefficient_with_scattering_by_density_of_states_microvolt_per_K": {"900 K": -271}, "undoped_seebeck_coefficient_by_axis_microvolt_per_K": {"best conducting": {"900 K": -631}, "second": {"900 K": 256}, "third": {"900 K": -64}}, "undoped_conductivity_over_relaxation_time_1e18_per_ohm_m_s": {"900 K": 5e-05}, "undoped_conductivity_over_relaxation_time_by_axis_1e18_per_ohm_m_s": {"best conducting": {"900 K": 8.2e-05}, "second": {"900 K": 4.2e-05}, "third": {"900 K": 2.5e-05}}, "undoped_carriers_of_each_sign_per_cm3": {"900 K": 2300000000000000.0}, "fermi_level_above_the_conduction_band_bottom_eV": {"300 K": [-0.12, -0.06, 0.0, 0.11], "600 K": [-0.31, -0.19, -0.06, 0.09], "900 K": [-0.51, -0.33, -0.15, 0.06]}, "conductivity_mass_in_electron_masses": {"300 K": [1.5, 1.5, 1.6, 1.8], "600 K": [1.8, 1.8, 1.8, 2.0], "900 K": [2.1, 2.1, 2.1, 2.4]}, "seebeck_mass_in_electron_masses": {"300 K": [2.9, 2.9, 3.0, 3.1], "600 K": [2.8, 2.8, 2.8, 2.5], "900 K": [2.3, 2.3, 2.3, 2.0]}, "highest_power_factor_over_relaxation_time_1e10_W_per_m_K2_s": {"300 K": 14, "600 K": 25, "900 K": 28}, "doping_at_that_power_factor_per_cm3": {"300 K": 5e+20, "600 K": 6e+20, "900 K": 6e+20}, "seebeck_coefficient_at_that_power_factor_microvolt_per_K": {"300 K": -136, "600 K": -177, "900 K": -189}, "gap_of_these_bands_eV": 1.97}, "structure": {"cell": {"a": 4.244, "b": 8.382, "c": 8.021, "alpha": 80.02, "beta": 84.12, "gamma": 76.17}, "sites": [["Te", "1a", 0, 0, 0], ["Te", "1a", 0.4194, 0.1276, 0.6129], ["Se", "1a", 0.1905, 0.6781, 0.0562], ["Se", "1a", 0.1379, 0.7744, 0.5102], ["Se", "1a", 0.2838, 0.3642, 0.8166], ["Se", "1a", 0.4877, 0.6732, 0.2886], ["Se", "1a", 0.8934, 0.5628, 0.6702], ["Se", "1a", 1.0449, 0.2538, 0.3942], ["O", "1a", 0.0837, 1.0224, 0.7573], ["O", "1a", 0.5671, 0.0151, 0.9612]], "relaxed_in": "r²SCAN+rVV10", "starting_structure": "a calculated one from the Alexandria database"}, "ground_state": {"method": "r²SCAN+rVV10", "program": "dft", "energy_above_hull_meV_per_atom": 134, "magnetic_order": "none"}, "notes_on_the_results": {"notes": ["The bands are r²SCAN's, corrected by a fit to HSE06's own levels at 40 k-points. Near the edges the fit misses a point that is left out of it by about 7 meV, on average.", "The bands have a gap of 1.97 eV, against a gap of 1.48 eV in r²SCAN with spin–orbit coupling.", "Within 0.3 eV of their bottom, the conduction bands have minima at a point near k = (0.28, 0.15, 0.25) (2 valleys, in one spin–orbit branch). Here k is in the reciprocal axes of the conventional cell. Valleys with a barrier of under 15 meV between them count as one. Where the coupling parts the spins, a valley that is named for a point may lie beside it. Where two bands cross, the interpolation can make the crossing look like a valley.", "The sums count the calculated bands' states within 1.2 eV of the band edges, with BoltzTraP2's limit on the Fermi function's argument (fd._FD_XMAX) set to 60. For the second set, our script finds the mean squared velocity at each energy in bins of 0.005 meV, on up to eight randomly shifted k-meshes.", "BoltzTraP2 interpolated the bands from 2,244 k-points that symmetry leaves distinct, and misses further points near the edges by about 1 meV. The crystal's lattice planes lie up to 8.0 Å apart, so each k-point near a band edge was put on a line of 16 across the zone, at right angles to those planes. As a check, the sums were repeated with lines of half as many, and with a Fourier series that is smoother from one line to the next, each time with other random shifts. That changes the given tables of Seebeck coefficients and conductivities by 1% or less, with a coefficient's size taken as at least 86 μV/K and at most 500.", "The undoped values hang on the gap, and the coefficient above all on the assumption that electrons and holes have the same relaxation time. At 900 K they hold only for a perfect crystal, since a real one's defects can outnumber so few carriers. At 300 and 600 K so few carriers cross the gap that they aren't given.", "The remaining notes are on the crystal's structure and ground state.", "The crystal's relaxation moved far from the starting structure."]}, "run_times": {"this_property": ["r²SCAN single point (10 atoms, 48 k-points): 24 s on 4 vCPUs (AMD EPYC).", "r²SCAN single point (10 atoms, 144 k-points): 18 s on 16 vCPUs (AMD EPYC).", "r²SCAN single point with band energies (10 atoms, 48 k-points, bands at 154 k-points): 24 s on 16 vCPUs (AMD EPYC).", "r²SCAN single point with band energies, 2 runs (10 atoms, 48 k-points): 27 s (bands at 15 k-points) and 34 s (bands at 30 k-points) on 4 vCPUs (AMD EPYC).", "r²SCAN+SOC single point with band energies, 9 runs (10 atoms, 48 k-points): from 19 s (bands at 10 k-points) to 91 s (bands at 100 k-points) on 16 vCPUs, summing to 7.0 min.", "Gaussian-process model of a hybrid's correction to the bands, 3 runs: 4 to 7 s each on 4 vCPUs (Intel Xeon), summing to 15 s.", "HSE06+SOC single point with band energies, 2 runs (10 atoms, 16 k-points, light settings): 3.1 min (bands at 12 k-points) and 4.9 min (bands at 18 k-points) on 16 vCPUs (AMD EPYC).", "r²SCAN+SOC single point with band energies, 17 runs (10 atoms, 48 k-points): from 1.9 min (bands at 99 k-points) to 3.8 min (bands at 100 k-points) on 16 vCPUs (Intel Xeon), summing to 41 min.", "BoltzTraP2, band interpolation and Boltzmann transport, 3 runs (10 atoms, 20 bands): from 35 s (1,788 irreducible k-points) to 49 s (2,244 irreducible k-points) on 4 vCPUs (AMD EPYC), summing to 2.2 min.", "BoltzTraP2, band interpolation and search for valleys (10 atoms, 20 bands, 554 irreducible k-points): 5 s on 4 vCPUs (AMD EPYC).", "Together these used 15 vCPU-hours."]}}